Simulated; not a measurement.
{"material": "amorphous SiO₂/largely crystalline HfO₂ with an oxide layer of 50% Be and 50% Y", "family": "dipole layers between amorphous silica and largely crystalline hafnia", "design": {"dopant": "Be", "codopant": "Y", "share": 50}, "added_cations_1e14_per_cm2": {"Be": 3.63, "Y": 3.63}, "method": "Learned potentials made this structure. NEP89 quenched the two films, and PET-MAD relaxed them, and then, with every mass set to 25 u, melted the middle of the stack at 5000 K, held it at 3200 K for 4.5 ps, cooled it to 1400 K in 9 ps and then to 100 K, and relaxed it. r²SCAN at 500 eV (PAW, Γ point, dipole correction) then relaxed it for up to 12 steps, towards 0.12 eV/Å. Atoms tagged 0 stayed where the potentials put them, and those tagged 2 moved as one body. The undoped stacks' and crystalline oxides' values were calculated beforehand in the DFT code, with the same PAW files. A threshold shift is the vacuum step of a blank, which is the same stack with a layer of HfO₂, less this stack's.", "check_against_measurements": "This method missed its check: for six elements, differences between mean shifts were 0.32 V off, where 0.25 was allowed and predicting no change gives 0.44. That supports a large change's direction, and not its size. The other quantities are unchecked. No measured shift was compared for Be. Measured with Y alone, in other stacks: −0.14 V for 0.1 nm of its oxide, and −0.22 V for 0.7 nm (Zheng et al., IEEE Transactions on Electron Devices, 2022).", "limits": "There is no silicon channel, gate metal or fixed charge, and the layer was put at the interface by hand. The potentials have no explicit long-range electrostatics. PET-MAD's energies favour large dipoles more than r²SCAN's do, so it probably exaggerates differences between layers. The slab's free faces can set its gap. The melt's height is fixed by an assumed volume for each oxide, which the added thickness mostly repeats.", "note": "This is one small glass. Its step scatters from glass to glass by 0.6 to 1.2 V, depending on the layer, so only the mean of many is a prediction. A state's shares are as the DFT code divides it among the atoms, and another division would give other shares.", "zero_of_the_shifts": "The blank only adds HfO₂ to HfO₂, which should shift nothing, yet its vacuum step lies 0.26 ± 0.05 V from that of the stack with no layer, for an unknown cause. So the zero of these shifts is unsure by about that much, and those from the blank were mostly more negative than the measured ones. This layer's mean shift is negative from the blank and positive from the stack with no layer, so the calculation doesn't show which way it moves a threshold.", "threshold_shift_of_all_cells_V": {"mean": -0.148, "standard_error": 0.07, "cells": 128, "mean_from_the_stack_with_no_layer": 0.117}, "r2SCAN": {"vacuum_step_hafnia_less_silica_eV": -1.146, "slab_gap_eV": 4.04, "highest_filled_state_shares": {"O": 0.95, "Si": 0.0, "Hf": 0.04, "Be": 0.01, "Y": 0.0}, "lowest_empty_state_shares": {"O": 0.42, "Si": 0.0, "Hf": 0.55, "Be": 0.0, "Y": 0.03}, "threshold_shift_V": 0.379, "largest_force_left_eV_per_angstrom": 0.079, "dopants": {"Be": {"effective_coordination_number": 3.17, "oxygen_bond_angstrom": 1.57, "share_of_its_oxygens_on_Si": 0.36, "share_of_its_oxygens_on_Hf": 0.64}, "Y": {"effective_coordination_number": 5.38, "oxygen_bond_angstrom": 2.289, "share_of_its_oxygens_on_Si": 0.18, "share_of_its_oxygens_on_Hf": 0.95}}, "Si_O_Si_bridges": 42, "oxygens_on_one_Si": 12, "O_O_bonds": 0}, "structure_from_the_learned_potentials": {"cell_angstrom": [10.5, 10.5, 28.0], "elements": "O Si Si O O Si Si O O Si O O O O O O Si Si O O O O O Si O O O O O Si O O Si Si Si O O O O O Si O Si O O Si O Si O O O O O O Si Si Si O Si O Si O O O O O Si Si Si O O O O O Hf O O O O O Hf O Hf O Hf O O O O Hf O O O O O Hf O Hf Hf O Hf O O Hf Hf O O O O Hf O O Hf O O Hf Hf O Hf Hf O Hf Hf O O O Hf O O O O Hf O Hf O O Hf Hf O O O O O O Be O O O O Y O O Be O Y Be Y Be O O Y O", "tags": "100010010110110111110011000011111010011100101100100110011100101100100111222212212121221211222221122221211212112212211212111111212112211222111111111111111111111111", "positions_angstrom": [[3.674, 2.02, 9.551], [0.858, 0.258, 6.404], [0.683, 7.931, 6.056], [0.767, 7.976, 7.686], [2.062, 2.706, 13.135], [5.648, 7.048, 6.31], [1.409, 3.101, 6.469], [6.995, 6.805, 13.449], [6.904, 7.275, 5.258], [5.273, 8.761, 10.244], [0.607, 9.244, 14.356], [8.52, 2.298, 7.931], [10.16, 0.732, 12.414], [4.421, 10.136, 10.217], [2.857, 6.079, 7.776], [8.19, 7.538, 11.199], [1.275, 6.365, 11.486], [4.866, 1.197, 10.293], [1.218, 7.646, 12.446], [2.296, 8.528, 9.339], [10.346, 3.455, 6.211], [1.143, 9.414, 5.522], [5.786, 8.415, 11.735], [1.775, 8.944, 13.232], [4.306, 6.373, 5.655], [8.108, 4.556, 6.71], [7.948, 8.412, 7.343], [8.141, 2.042, 5.458], [0.03, 9.581, 10.1], [7.543, 2.526, 9.259], [8.113, 4.925, 11.649], [2.421, 6.252, 10.379], [7.227, 8.013, 12.414], [8.178, 8.204, 5.722], [0.606, 0.188, 11.207], [1.36, 10.481, 7.927], [1.685, 6.778, 5.528], [1.172, 1.336, 10.24], [6.562, 9.184, 9.353], [1.703, 5.23, 12.592], [8.206, 0.493, 6.012], [6.148, 6.028, 7.459], [1.408, 3.727, 12.07], [6.993, 0.261, 7.107], [10.345, 6.111, 10.787], [5.584, 1.704, 13.362], [1.627, 2.932, 8.056], [8.802, 3.104, 6.535], [1.86, 10.103, 12.101], [5.395, 8.51, 7.04], [6.852, 3.969, 8.961], [8.518, 2.509, 10.515], [4.55, 7.477, 9.546], [9.749, 0.4, 6.526], [2.838, 5.842, 6.182], [2.114, 2.432, 9.519], [8.71, 6.115, 10.67], [4.332, 5.739, 16.632], [6.639, 9.308, 7.775], [1.596, 1.596, 5.836], [2.773, 2.546, 14.614], [2.412, 4.269, 5.896], [4.685, 5.306, 13.811], [6.271, 1.522, 9.544], [9.667, 7.594, 5.533], [8.064, 9.692, 5.017], [3.02, 7.081, 9.133], [0.899, 9.18, 8.777], [7.376, 5.182, 8.027], [8.364, 5.971, 9.076], [6.618, 2.919, 13.287], [1.921, 3.658, 10.568], [4.521, 6.576, 21.172], [4.191, 8.325, 22.983], [3.042, 10.076, 22.557], [7.0, 4.826, 22.936], [0.131, 4.692, 19.406], [9.444, 8.329, 22.98], [7.042, 10.079, 20.977], [6.417, 10.138, 16.688], [0.378, 1.326, 21.45], [10.046, 2.737, 17.503], [5.635, 4.825, 21.458], [2.328, 4.884, 17.989], [3.045, 3.076, 22.554], [1.747, 4.831, 22.933], [10.28, 3.653, 12.263], [7.048, 6.57, 20.975], [9.208, 0.465, 15.699], [9.73, 0.363, 17.809], [4.518, 3.076, 21.164], [4.517, 10.079, 21.172], [9.77, 6.58, 21.167], [1.746, 1.326, 22.923], [9.443, 4.831, 22.983], [6.667, 10.326, 18.675], [5.962, 8.449, 19.25], [8.298, 6.576, 22.56], [5.633, 1.328, 21.461], [9.441, 1.322, 22.978], [8.297, 3.077, 22.565], [8.022, 4.499, 18.238], [1.793, 3.08, 20.97], [5.974, 4.676, 17.573], [8.918, 3.045, 19.224], [7.048, 3.077, 20.978], [7.901, 9.221, 13.225], [9.769, 3.08, 21.174], [5.508, 1.303, 19.309], [6.579, 4.896, 13.742], [9.763, 10.076, 21.162], [7.002, 8.326, 22.928], [2.314, 9.731, 18.808], [1.793, 10.073, 20.969], [1.797, 6.576, 20.97], [7.699, 9.715, 15.133], [1.27, 6.42, 18.711], [4.187, 1.331, 22.982], [10.454, 7.273, 15.336], [3.045, 6.575, 22.558], [5.603, 4.923, 19.409], [0.121, 1.015, 14.33], [4.783, 7.695, 17.687], [4.437, 3.215, 17.569], [3.994, 9.66, 17.595], [3.227, 8.705, 13.914], [0.384, 4.83, 21.455], [10.239, 6.421, 17.229], [1.75, 8.328, 22.927], [1.016, 10.134, 17.418], [8.543, 9.36, 18.434], [8.296, 10.075, 22.559], [6.999, 1.33, 22.937], [3.733, 6.734, 14.821], [0.604, 8.285, 19.364], [4.19, 4.822, 22.977], [0.382, 8.33, 21.452], [5.631, 8.327, 21.458], [6.583, 6.67, 17.511], [2.943, 1.259, 18.79], [8.031, 1.409, 18.577], [0.082, 1.399, 19.415], [4.912, 8.093, 15.689], [8.73, 8.191, 15.762], [8.894, 3.566, 11.465], [7.107, 4.516, 15.626], [6.049, 0.354, 14.152], [2.613, 3.749, 15.624], [9.881, 5.538, 14.478], [8.074, 7.168, 18.87], [10.027, 2.925, 14.674], [1.905, 6.88, 15.495], [3.362, 4.393, 16.887], [4.305, 2.022, 14.404], [1.617, 2.948, 18.623], [10.104, 4.163, 13.758], [4.255, 10.214, 15.463], [4.328, 1.973, 18.561], [2.028, 1.146, 15.095], [4.95, 1.515, 11.885], [9.234, 4.379, 16.302], [2.949, 7.618, 18.554]]}, "structure_after_r2SCAN": {"cell_angstrom": [10.5, 10.5, 28.0], "elements": "O Si Si O O Si Si O O Si O O O O O O Si Si O O O O O Si O O O O O Si O O Si Si Si O O O O O Si O Si O O Si O Si O O O O O O Si Si Si O Si O Si O O O O O Si Si Si O O O O O Hf O O O O O Hf O Hf O Hf O O O O Hf O O O O O Hf O Hf Hf O Hf O O Hf Hf O O O O Hf O O Hf O O Hf Hf O Hf Hf O Hf Hf O O O Hf O O O O Hf O Hf O O Hf Hf O O O O O O Be O O O O Y O O Be O Y Be Y Be O O Y O", "tags": "100010010110110111110011000011111010011100101100100110011100101100100111222212212121221211222221122221211212112212211212111111212112211222111111111111111111111111", "positions_angstrom": [[3.646, 1.934, 9.435], [0.858, 0.258, 6.404], [0.683, 7.931, 6.056], [0.767, 7.976, 7.686], [2.074, 2.626, 12.984], [5.648, 7.048, 6.31], [1.409, 3.101, 6.469], [7.038, 6.785, 13.378], [6.904, 7.275, 5.258], [5.271, 8.73, 10.214], [0.552, 9.238, 14.249], [8.52, 2.298, 7.931], [10.096, 0.733, 12.362], [4.421, 10.099, 10.188], [2.857, 6.079, 7.776], [8.218, 7.501, 11.123], [1.237, 6.323, 11.436], [4.84, 1.167, 10.215], [1.029, 7.608, 12.37], [2.282, 8.523, 9.359], [10.346, 3.455, 6.211], [1.143, 9.414, 5.522], [5.78, 8.339, 11.688], [1.68, 8.899, 13.105], [4.306, 6.373, 5.655], [8.108, 4.556, 6.71], [7.948, 8.412, 7.343], [8.141, 2.042, 5.458], [-0.028, 9.6, 10.044], [7.519, 2.507, 9.236], [8.107, 4.88, 11.582], [2.434, 6.26, 10.385], [7.246, 7.978, 12.326], [8.178, 8.204, 5.722], [0.531, 0.209, 11.15], [1.36, 10.481, 7.927], [1.685, 6.778, 5.528], [1.117, 1.379, 10.225], [6.574, 9.166, 9.349], [1.691, 5.2, 12.548], [8.206, 0.493, 6.012], [6.148, 6.028, 7.459], [1.428, 3.698, 11.983], [6.993, 0.261, 7.107], [10.349, 6.012, 10.692], [5.557, 1.682, 13.241], [1.627, 2.932, 8.056], [8.802, 3.104, 6.535], [1.788, 10.071, 11.996], [5.395, 8.51, 7.04], [6.852, 3.969, 8.961], [8.479, 2.442, 10.497], [4.548, 7.459, 9.505], [9.749, 0.4, 6.526], [2.838, 5.842, 6.182], [2.115, 2.411, 9.49], [8.72, 6.071, 10.618], [4.172, 5.658, 16.432], [6.639, 9.308, 7.775], [1.596, 1.596, 5.836], [2.758, 2.498, 14.47], [2.412, 4.269, 5.896], [4.676, 5.265, 13.587], [6.241, 1.503, 9.471], [9.667, 7.594, 5.533], [8.064, 9.692, 5.017], [3.011, 7.078, 9.126], [0.899, 9.18, 8.777], [7.376, 5.182, 8.027], [8.384, 5.964, 9.029], [6.633, 2.859, 13.164], [2.012, 3.667, 10.507], [4.32, 6.496, 20.927], [3.99, 8.245, 22.738], [2.841, 9.995, 22.312], [6.798, 4.746, 22.692], [-0.05, 4.624, 19.168], [9.243, 8.248, 22.735], [6.841, 9.999, 20.732], [6.258, 10.033, 16.47], [0.177, 1.246, 21.206], [9.88, 2.658, 17.3], [5.434, 4.745, 21.214], [2.156, 4.814, 17.772], [2.844, 2.995, 22.31], [1.546, 4.751, 22.688], [10.301, 3.613, 12.134], [6.847, 6.49, 20.73], [9.084, 0.438, 15.553], [9.555, 0.23, 17.637], [4.317, 2.996, 20.919], [4.316, 9.998, 20.928], [9.568, 6.499, 20.922], [1.545, 1.246, 22.678], [9.242, 4.751, 22.739], [6.478, 10.232, 18.46], [5.76, 8.362, 19.03], [8.097, 6.496, 22.315], [5.432, 1.248, 21.217], [9.24, 1.241, 22.734], [8.095, 2.997, 22.32], [7.857, 4.422, 18.033], [1.592, 3.0, 20.726], [5.822, 4.595, 17.34], [8.73, 2.945, 18.99], [6.847, 2.996, 20.734], [7.915, 9.224, 13.071], [9.568, 3.0, 20.93], [5.321, 1.224, 19.066], [6.566, 4.864, 13.55], [9.561, 9.996, 20.917], [6.801, 8.245, 22.684], [2.148, 9.66, 18.566], [1.592, 9.993, 20.725], [1.596, 6.495, 20.726], [7.613, 9.677, 14.969], [1.105, 6.348, 18.495], [3.986, 1.25, 22.738], [10.346, 7.217, 15.135], [2.844, 6.495, 22.313], [5.411, 4.867, 19.161], [0.083, 0.959, 14.269], [4.609, 7.596, 17.478], [4.25, 3.14, 17.35], [3.841, 9.575, 17.372], [3.144, 8.595, 13.703], [0.182, 4.75, 21.211], [10.086, 6.349, 17.006], [1.548, 8.248, 22.682], [0.848, 10.059, 17.175], [8.34, 9.249, 18.232], [8.095, 9.995, 22.314], [6.798, 1.25, 22.693], [3.61, 6.614, 14.614], [0.409, 8.222, 19.118], [3.988, 4.741, 22.733], [0.181, 8.249, 21.207], [5.43, 8.247, 21.214], [6.422, 6.588, 17.283], [2.763, 1.176, 18.56], [7.852, 1.306, 18.348], [-0.095, 1.309, 19.184], [4.764, 7.978, 15.486], [8.653, 8.167, 15.595], [8.892, 3.516, 11.405], [7.014, 4.464, 15.44], [5.98, 0.284, 13.957], [2.527, 3.762, 15.384], [9.777, 5.487, 14.275], [7.913, 7.056, 18.644], [10.033, 2.889, 14.548], [1.787, 6.837, 15.322], [3.214, 4.336, 16.698], [4.302, 2.013, 14.299], [1.442, 2.877, 18.394], [10.1, 4.111, 13.629], [4.176, 10.111, 15.251], [4.144, 1.894, 18.322], [2.023, 1.107, 14.979], [4.872, 1.558, 11.781], [9.131, 4.339, 16.128], [2.769, 7.555, 18.343]]}, "run_times": ["melt and quench of 2 cells with the learned potential PET-MAD, 64 runs (162 atoms): 2,547 to 5,842 s each on 4 vCPUs (AMD EPYC, Intel Xeon).", "r²SCAN relaxation, 128 runs (162 atoms): 96 to 943 s each on 16 vCPUs (AMD EPYC, Intel Xeon).", "HSE06 single point, 4 runs (162 atoms): 410 to 901 s each on 16 vCPUs (AMD EPYC, Intel Xeon)."]}